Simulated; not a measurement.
{"formula": "GaGeTe", "space_group": "R-3m", "property": "point defect", "of": {"defect": "I on Te's site"}, "method": {"name": "r²SCAN+rVV10 supercell at one k-point, searched from several starting structures in PBEsol, corrected for its size, and set against HSE06's band edges", "program": "VASP 6.6.1, with our DFT code for the band edges and the permittivity, and pydefect 0.10.1 for the correction", "known_error": "Twenty donors' levels were 0.15 eV from measured ones on average, but the seven deeper than 0.1 eV were 0.4 off and the worst 1.4; formation energies were 0.5 eV off for Schottky and Frenkel pairs, nearly all in halides, and a like calculation of neutral oxygen vacancies was 0.8 eV off."}, "notes": ["I₂ is taken as no richer than at 1000 K and 1 bar, and all else is at 0 K.", "Only the nearest neighbours are listed, so longer bonds may be left out.", "The remaining notes are on the crystal's structure and ground state.", "Without spin–orbit coupling, a narrow gap in r²SCAN+rVV10 of a compound of Sb, Te, Hg or Tl can be too wide as well as too narrow."], "caution": "Some of these results are doubtful; see the notes after them.", "values": {"host_band_gap_eV": 0.9, "stable_charges": [1, -1], "transition_levels": [{"charges": "+1/-1", "above_valence_band_eV": 0.73, "below_conduction_band_eV": 0.16}], "formation_energy_with_fermi_level_at_valence_band_top_eV": {"+1": 0.84, "0": 1.7, "-1": 2.3}, "formation_energy_with_fermi_level_in_mid_gap_eV": 1.29, "growth_for_these_energies": {"favours_the_defect": "most", "chemical_potentials_from_elements_at_0_K_eV": {"I": -1.06, "Te": -0.78}, "in_equilibrium_with": ["elemental Ge", "I₂ gas at 1000 K and 1 bar", "solid Ga₂GeTe from Alexandria"]}, "capture_of_a_carrier": {"charge_before": -1, "captures": "hole", "zero_phonon_line_eV": 0.61, "relaxation_energy_eV": 0.34, "mean_phonon_energy_meV": 15, "huang_rhys_factor": 22.7, "classical_barrier_to_nonradiative_capture_eV": 0.05, "emission_peak_if_radiative_eV": null, "emission_width_at_300_K_eV": null}}, "structure": {"cell": {"a": 4.05, "c": 35.078}, "sites": [["Ga", "6c", 0, 0, 0.2472], ["Ge", "6c", 0, 0, 0.178], ["Te", "6c", 0, 0, 0.3835]], "relaxed_in": "r²SCAN+rVV10", "starting_structure": "a calculated one from the Materials Project"}, "ground_state": {"method": "r²SCAN+rVV10", "program": "our DFT code", "energy_above_hull_meV_per_atom": 0, "magnetic_order": "none"}, "notes_on_the_results": {"notes": ["Charges from +1 to −1 were calculated, in a supercell of 48 atoms whose images lie 10.7 Å apart. There, at one mean-value k-point, away from Γ, VASP relaxed ten defect structures with PBEsol, and then, with r²SCAN+rVV10, the best at each charge that the defect held. A relaxation stops, often at its first step in the second functional, once it is predicted to gain under 4 meV more in the first or 8 meV in the second, and that gain is counted. One that runs out of steps may have up to 50 meV left. The size correction (after Kumagai and Oba) uses a static permittivity of 8.3 to 12.7 by axis, from our DFT code's perturbation theory with r²SCAN. That functional gives this crystal a direct gap of only 0.55 eV, so the permittivity is a rough one, from a coarse k-mesh that avoids the points of high symmetry.", "Aligned by the mean electrostatic potential, HSE06's valence-band top lies 0.15 eV below r²SCAN+rVV10's, and its conduction-band bottom 0.20 eV above r²SCAN+rVV10's, whose gap is 0.54 eV with the supercell's settings. These values leave out spin–orbit coupling, which narrows the ground state's gap by 0.07 eV. Unless it is said below, a deep level stays put while those edges move, so its depth changes by that edge's shift.", "The level (+1/−1) takes more than one electron at once (negative U), and there the charge 0 lies 0.13 eV higher.", "At a charge of +1, it has 3 Ga at 2.82 Å, where Te had 3 Ga at 2.66 Å. At a charge of −1, it has 2 Ga at 2.72 Å, where Te had 3 Ga at 2.66 Å (of which 1 Ga is now 4.01 Å away), and one Ga atom has moved 1.5 Å away from the defect's site.", "At a charge of −1 the defect can capture a hole from the valence-band top, which frees 0.61 eV. The atoms then move, by 4.3 amu^½ Å in mass-weighted distance, and give 0.34 eV to phonons, so the emission peaks at 0.27 eV. By the forces that set off that motion, the phonons' mean energy is 15 meV, and so the Huang–Rhys factor is 23. That makes the band 0.17 eV wide at half its height in the cold, and 0.32 eV at 300 K. The two states' parabolas cross 0.05 eV up, which is the classical barrier to capture without light. Any error in HSE06's gap passes into these energies. This capture is at the level (0/−1), 0.61 eV above the valence-band top and 0.29 eV below the conduction-band bottom. That isn't among the levels above, since the state at a charge of 0 misses being stable by 0.13 eV where it comes nearest. In that state, with one unpaired electron and 34% of the atoms' spin on one Ga, it has 2 Ga at 2.73 Å, where Te had 3 Ga at 2.66 Å (of which 1 Ga is now 3.61 Å away), and one Ga atom has moved 1.1 Å away from the defect's site. Stiff modes rule the phonons' mean energy, so the Huang–Rhys factor is a lower bound. By these energies so much of what the capture frees goes to phonons that it would hardly give light, so its peak and width are only for information. In our tests in GaN, this method's emission peaks were 0.15 to 0.9 eV too low."]}, "run_times": {"this_property": ["Our DFT code, r²SCAN single point, 2 runs (6 atoms): 6 s (64 k-points) and 7 s (338 k-points) on 4 vCPUs (AMD EPYC).", "Our DFT code, r²SCAN single point with band energies, 3 runs (6 atoms): from 7 s (98 k-points, bands at 4 k-points) to 13 s (169 k-points, bands at 88 k-points) on 4 vCPUs (AMD EPYC), summing to 29 s.", "Our DFT code, HSE06 single point with band energies (6 atoms, 100 k-points, bands at 2 k-points): 15 min on 16 vCPUs (AMD EPYC).", "Our DFT code, r²SCAN DFPT permittivity and Born charges with their ground state (6 atoms, 64 k-points): 5.6 min on 4 vCPUs (AMD EPYC).", "Our DFT code, r²SCAN DFPT Γ-point phonons with their ground state (6 atoms, 64 k-points): 9.0 min on 4 vCPUs (AMD EPYC).", "pydefect, finite-size charge corrections, 10 runs: 2 to 3 s each on 4 vCPUs, summing to 21 s.", "Its runs, timed or not, include those on the perfect crystal, and any on an element, but not those behind its hull of competing phases."]}}